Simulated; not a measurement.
{"formula": "Rb3LaCe2Se6", "space_group": "C2/m", "property": "effective masses", "method": {"name": "r²SCAN+rVV10 without spin–orbit coupling or phonons, as the bare bands' conductivity masses, averaged over each edge's carriers at 300 K", "program": "The DFT code and BoltzTraP2 26.3.1"}, "notes": ["A carrier's mass is the harmonic mean over directions.", "The distance to the next band is the least at one k-point, among the states within 0.1 eV of the edge.", "The moments are held in their order, which a real crystal may have lost at 300 K. Another order, even of nearly the same energy, can halve or double a heavy mass.", "Values are capped at 50 mₑ. A heavier mass is only rough, and the interpolation's noise can make it far too light.", "Coordinates of k are in the reciprocal axes of the conventional cell.", "The remaining notes are on the crystal's structure and ground state.", "r²SCAN leaves the 4f electron of trivalent Ce at the Fermi level, which can make an insulator a metal. A partly filled 4f shell has several states in r²SCAN, and a calculation can end in one that is up to 0.1 eV per atom above the lowest.", "r²SCAN+rVV10 can choose the wrong magnetic order, or give one to a crystal that really has none."], "caution": "Some of these results are doubtful; see the notes after them.", "values": {"electron_mass_mₑ": 20, "electron_masses_by_direction_mₑ": {"along a": 15, "along b": 15, "normal to the ab plane": "over 50"}, "electron_density_of_states_mass_mₑ": 22, "effective_density_of_conduction_states_at_300_K_per_cm3": 2.7e+21, "conduction_bottom_at": "zone-boundary point k = (0, 1, 0.5)", "distance_to_the_next_conduction_band_of_its_spin_eV": 0.0, "hole_mass_mₑ": "over 50", "hole_masses_by_direction_mₑ": {"at 13° from [10−1]": "over 50", "along b": "over 50", "at 18° from [101]": "over 50"}, "hole_density_of_states_mass_mₑ": 31, "effective_density_of_valence_states_at_300_K_per_cm3": 4.3e+21, "valence_top_at": "Γ", "distance_to_the_next_valence_band_of_its_spin_eV": 1.54}, "structure": {"cell": {"a": 7.638, "b": 13.23, "c": 8.279, "beta": 107.91}, "sites": [["Rb", "2a", 0, 0, 0], ["Rb", "4g", 0, 0.3335, 0], ["La", "2d", 0, 0.5, 0.5], ["Ce", "4h", 0, 0.1668, 0.5], ["Se", "4i", 0.2319, 0, 0.7035], ["Se", "8j", 0.2359, 0.3321, 0.7035]], "relaxed_in": "r²SCAN+rVV10", "starting_structure": "a calculated one from the Alexandria database"}, "ground_state": {"method": "r²SCAN+rVV10", "program": "dft", "energy_above_hull_meV_per_atom": 0, "magnetic_order": "antiferromagnetic", "kind_of_order_is_decided_in_this_method": false}, "notes_on_the_results": {"notes": ["Electrons, whose edge lies at the zone-boundary point k = (0, 1, 0.5): 14.7 mₑ along a, 14.9 along b and 53 normal to the ab plane, with a harmonic mean of 19.5. Their density-of-states mass, with all bands and valleys, is 22.4 mₑ. At the edge's own wavevector, the next band of its spin lies 0.07 eV higher. Among the states within 0.1 eV of the edge, that vertical distance falls to zero.", "The valence band comes within 0.02 eV of its top at the zone-boundary point k = (0, 1, 0.5) too.", "Holes, whose edge lies at Γ: 2000 mₑ at 13° from [10−1], 3100 along b and 3400 at 18° from [101], with a harmonic mean of 2700. Their band comes within 0.02 eV of that edge at the zone-boundary point k = (0, 1, 0.5), where the gap counts as direct. Their density-of-states mass, with all bands and valleys, is 30.7 mₑ. At the edge's own wavevector, the next band of its spin lies 1.54 eV lower. Among the states within 0.1 eV of the edge, that vertical distance is no smaller.", "HSE06 puts the conduction bottom at zone-boundary point k = (0, 1, 0), so the electrons' masses may differ from these.", "The gap of these bands, 1.06 eV, is well under HSE06's, 3.02, so their edges may be other states than the real ones, or have other shapes.", "The conduction band may be cerium's 4f, which r²SCAN misplaces.", "The remaining notes are on the crystal's structure and ground state.", "The magnetic order is undecided, since the lowest states are too close to rank with confidence.", "The gap depends on the order: in r²SCAN+rVV10 and on the same k-points, another state, with a net moment of 2.0 μB per formula unit, has a gap that is 0.11 eV narrower.", "Beside the open 4f shell of trivalent Ce, the gap in r²SCAN+rVV10 usually opens at the 4f levels, and one of this size was typically a third of HSE06's in our tests."], "on_the_method": {"known_error": "We have no test on magnets or on bands as narrow as its electrons' and holes', whose masses depend strongly on the functional, and whose real carriers often hop as small polarons."}}, "run_times": {"this_property": ["r²SCAN+rVV10 single point with band energies, 6 runs (12 atoms, 100 k-points, spin-polarised): from 1.7 min (bands at 55 k-points) to 11 min (bands at 320 k-points) on 16 vCPUs (Intel Xeon), summing to 31 min.", "BoltzTraP2, band interpolation and Boltzmann transport (12 atoms, 14 bands, 596 irreducible k-points): 42 s on 4 vCPUs (AMD EPYC).", "Together these used 8.2 vCPU-hours."]}}